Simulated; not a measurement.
{"formula": "Y3MgAl2", "space_group": "P-3m1", "property": "electric field gradients and quadrupole couplings", "method": {"name": "r²SCAN", "program": "dft", "known_error": "In our tests on 74 crystals, 83 quadrupole couplings of various elements lay typically 10% from the measured ones, and within 25% four times in five, though small ones can be far off."}, "notes": ["The gradients are for atoms at rest. Vzz is the tensor's principal value of largest size. A coupling is the size of eQVzz/h, for the isotope's tabulated quadrupole moment Q (Stone, IAEA, INDC(NDS)-0833, 2021). A site's number counts its element's sites in the structure's order."], "caution": "Some of these results are doubtful; see the notes after them.", "values": {"sites": {"Y1": {"Vzz_1e21_V_per_m2": -0.62, "asymmetry": 0.0}, "Y2": {"Vzz_1e21_V_per_m2": 0.71, "asymmetry": 0.0}, "Y3": {"Vzz_1e21_V_per_m2": -0.24, "asymmetry": 0.0}, "Mg": {"Vzz_1e21_V_per_m2": -0.06, "asymmetry": 0.0, "isotope": "25Mg", "quadrupole_coupling_size_MHz": 0.292, "highest_NQR_line_MHz": 0.088}, "Al1": {"Vzz_1e21_V_per_m2": -0.27, "asymmetry": 0.0, "Vzz_axis": "along c (towards a neighbouring Y)", "isotope": "27Al", "quadrupole_coupling_size_MHz": 0.94, "highest_NQR_line_MHz": 0.282}, "Al2": {"Vzz_1e21_V_per_m2": 0.46, "asymmetry": 0.0, "Vzz_axis": "along c (towards a neighbouring Y)", "isotope": "27Al", "quadrupole_coupling_size_MHz": 1.64, "highest_NQR_line_MHz": 0.491}, "Al3": {"Vzz_1e21_V_per_m2": 0.09, "asymmetry": 0.0, "Vzz_axis": "along c (towards a neighbouring Y)", "isotope": "27Al", "quadrupole_coupling_size_MHz": 0.323, "highest_NQR_line_MHz": 0.097}}}, "structure": {"cell": {"a": 5.17, "c": 12.679}, "sites": [["Y", "2c", 0, 0, 0.244], ["Y", "2d", "1/3", "2/3", 0.0777], ["Y", "2d", "1/3", "2/3", 0.5826], ["Mg", "2d", "1/3", "2/3", 0.3304], ["Al", "1a", 0, 0, 0], ["Al", "1b", 0, 0, 0.5], ["Al", "2d", "1/3", "2/3", 0.8259]], "relaxed_in": "r²SCAN", "starting_structure": "a calculated one from the Alexandria database"}, "ground_state": {"method": "r²SCAN", "program": "dft", "energy_above_hull_meV_per_atom": 9, "magnetic_order": "none"}, "notes_on_the_results": {"notes": ["At Al3, a coarser mesh of k-points changes the gradient by 9%.", "By Löwdin's projections, Al1's p orbital along the axis of Vzz holds 0.80 electrons, and the two across it 0.79 each on average; Al2's p orbital along the axis of Vzz holds 0.92 electrons, and the two across it 0.95 each on average; Al3's p orbital along the axis of Vzz holds 0.86 electrons, and the two across it 0.87 each on average. These counts move charge from anions to cations, so they compare only between sites with like neighbours, and to about 0.03 electron. In our tests an imbalance of under 0.2 electron followed the gradient poorly.", "At Y1, Y2, Y3 and Mg, a coarser mesh of k-points may change the gradient by up to a quarter, or by 0.04 × 10²¹ V/m² where it is small."]}, "run_times": {"this_property": ["r²SCAN single point with electric field gradients (12 atoms, 576 k-points): 7 s on 16 vCPUs (AMD EPYC).", "r²SCAN single point with electric field gradients (12 atoms, 400 k-points): 16 s on 4 vCPUs (AMD EPYC).", "r²SCAN single point (12 atoms, 400 k-points): 21 s on 4 vCPUs (AMD EPYC).", "Together these used 4.3 vCPU-minutes."]}}